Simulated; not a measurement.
{"formula": "Ca3Cr2O7", "space_group": "I4/mmm", "property": "band gap and magnetic moments under pressure", "method": {"name": "r²SCAN+U (U = 1 eV on Cr), from cells of slightly less and more volume with the shape and atoms relaxed, at 0 K", "program": "dft", "known_error": "In our tests of r²SCAN on nine mostly stiff crystals without moments, the gap's dE/d ln V was on average 1.0 eV from the measured one and its dE/dP 7 meV per GPa, though a soft crystal's error per GPa can be many times that, and those tests say nothing of a magnet's slopes."}, "notes": ["The remaining notes are on the crystal's structure and ground state.", "r²SCAN+U can choose the wrong magnetic order, or give one to a crystal that really has none."], "caution": "Some of these results are doubtful; see the notes after them.", "structure": {"cell": {"a": 3.781, "c": 18.906}, "sites": [["Ca", "2a", 0, 0, 0], ["Ca", "4e", 0, 0, 0.1821], ["Cr", "4e", 0, 0, 0.401], ["O", "2b", 0, 0, 0.5], ["O", "4e", 0, 0, 0.3024], ["O", "8g", 0, 0.5, 0.0973]], "relaxed_in": "r²SCAN+U (U = 1 eV on Cr)", "starting_structure": "a guess, made by putting other elements into a known structure and scaling its cell"}, "values": {"gap_slope_with_pressure_meV_per_GPa": -4.6, "gap_slope_with_log_volume_eV": 0.78, "least_direct_gap_slope_with_log_volume_eV": 0.89, "log_moment_slope_with_log_volume": 0.61, "hydrostatic_bulk_modulus_GPa": 167}, "ground_state": {"method": "r²SCAN+U", "program": "dft", "energy_above_hull_meV_per_atom": 56, "band_gap_eV": 0.54, "magnetic_order": "antiferromagnetic", "kind_of_order_is_decided_in_this_method": false}, "notes_on_the_results": {"notes": ["With 2% less and more volume (steps of 0.02 in ln V), and the shape and atoms relaxed, in the same magnetic order, the pressure changes by +3.50 and −3.19 GPa, which is a bulk modulus of 167 GPa. Each 1% of volume changes a by 0.36% and c by 0.28%.", "The r²SCAN+U gap changes by −16 meV when squeezed and by +15 meV when stretched, so dE/d ln V is 0.78 eV and dE/dP is −4.6 meV per GPa.", "The least direct gap changes by −18 meV when squeezed and by +17 meV when stretched, so its dE/d ln V is 0.89 eV and its dE/dP is −5.3 meV per GPa.", "The integral of the spin density's size, which is 0.36 μB per atom, changes by −1.18% when squeezed and by +1.24% when stretched, so d ln m/d ln V is 0.61.", "A slope of under 1 eV in the volume is within the method's error, so even its sign is unsure.", "The remaining notes are on the crystal's structure and ground state.", "Another structure of this formula, one from Alexandria in space group Cmc2_1, lies 21 meV per atom below the crystal.", "The magnetic order is undecided, since a last start reached a state below the one that is given, and no other orders were tried there.", "Relaxed from bonds that are long and short in turn from ion to ion, which the starting structure's symmetry forbids, the crystal reaches a state with parallel spins that lies 61 meV per Cr below the state that is given, with a gap of about 0.5 eV. That shifts atoms by up to 0.36 Å, and the gain includes any tilts or other moves that come with it. So it would distort, and the values are the undistorted crystal's.", "In our tests on oxides of tetravalent or pentavalent Cr, so narrow a gap in r²SCAN with a U was typically a quarter of HSE06's. So it may be several times too narrow, though the only one that we could set against measurement was too wide."]}, "run_times": {"this_property": ["r²SCAN+U relaxation in a fixed cell, 6 runs (24 atoms, 189 k-points, spin-polarised): from 40 s (1 step) to 94 s (5 steps) on 16 vCPUs (Intel Xeon), summing to 6.4 min.", "r²SCAN+U single point with band energies, 3 runs (24 atoms, 189 k-points, bands at 35 k-points, spin-polarised): 44 to 62 s each on 16 vCPUs (Intel Xeon), summing to 2.7 min.", "Together these used 2.4 vCPU-hours."]}}